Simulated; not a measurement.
{"formula": "Rb2KUS4", "space_group": "P2/m", "property": "orbital make-up of the electronic states", "method": {"name": "r²SCAN+rVV10, with Löwdin's projections of the states", "program": "our DFT code", "known_error": "In our tests on 61 crystals, our DFT code and VASP agreed within 0.05 eV on a centre and 1 point on a share nine times in ten, but another choice of orbitals often changes a share by 10 to 60% of itself, and typically moves a centre by 0.1 eV, or by 0.3 for an early metal's d and 0.7 for a metal's p."}, "notes": ["Our DFT code projects the states on free atoms' orbitals, made orthogonal by Löwdin's method, and our own script averages over energy, so counts and shares are approximate.", "A shell's centre is the mean energy of the middle 80% of its filled states, over all its element's atoms, and its marks are the means around their 10% and 90% points. Its count includes its share of the bonds, so a formally empty shell has one too.", "Energies are from the valence-band top, and states are counted down to −12 eV, or −17 for Rb 4p, K 3p, U 6d and S 3p. A shell may have gaps between its marks, so its centre is a mean and needn't be a level. Weight in a distant band can pull a mark far out, and the centre too.", "In reality the 5f states of U are much changed by spin–orbit coupling and by correlation, which are left out, so their figures are only a rough guide.", "The shares of the highest filled and the lowest empty state are means over any states that are degenerate with them. Those within 0.3 eV can differ, since a flatter band nearby can outweigh that state.", "The rest of the states lies in shells that aren't named, such as most elements' outer s, or in no orbital, as between the atoms. Most metals' empty p shells aren't projected on, so their neighbours' counts and shares take in part of that weight.", "The d shell of U is wide enough to take in part of the neighbours' states, so its weight in the filled states can be too high.", "These states are calculated without spin–orbit coupling, which would split Rb 4p.", "The remaining notes are on the crystal's structure and ground state.", "A partly filled 5f shell has several states in r²SCAN, and a calculation can end in one that is up to 0.1 eV per atom above the lowest, with another gap and another ranking of the magnetic orders.", "The ground state's moments on uranium are the spins alone, without the orbital moments that spin–orbit coupling brings. The real moments on uranium, and their order, may be quite different, or they may vanish.", "r²SCAN puts the filled 5f levels of uranium too high and the empty ones too low, so the real gap may be much wider than r²SCAN's.", "With spin–orbit coupling a gap in r²SCAN+rVV10 is usually too narrow, so it needn't be nearer the real one than the gap without.", "r²SCAN+rVV10 can choose the wrong magnetic order, or give one to a crystal that really has none."], "values": {"filled_shells": {"Rb 4p": {"electrons_per_atom": 6.0, "centre_eV": -10.65, "lower_mark_eV": -11.6, "upper_mark_eV": -9.7}, "K 3p": {"electrons_per_atom": 6.0, "centre_eV": -12.57, "lower_mark_eV": -12.7, "upper_mark_eV": -11.9}, "U 6d": {"electrons_per_atom": 2.6, "centre_eV": null, "lower_mark_eV": null, "upper_mark_eV": -1.6}, "U 5f": {"electrons_per_atom": 2.8, "centre_eV": -0.76, "lower_mark_eV": -1.8, "upper_mark_eV": 0.0}, "S 3p": {"electrons_per_atom": 4.8, "centre_eV": -1.57, "lower_mark_eV": -2.7, "upper_mark_eV": -0.6}}, "shares_within_0.3_eV_of_the_valence_band_top_percent": {"U 5f": 90, "S 3p": 9, "the rest": 1}, "shares_within_0.3_eV_of_the_conduction_band_bottom_percent": {"U 5f": 85, "S 3p": 10, "U 6d": 2, "the rest": 3}, "shares_of_the_highest_filled_state_percent": {"U 5f": 99, "S 3p": 1}, "shares_of_the_lowest_empty_state_percent": {"U 5f": 82, "S 3p": 8, "U 6d": 7, "the rest": 4}}, "structure": {"cell": {"a": 7.584, "b": 4.189, "c": 7.862, "beta": 108.01}, "sites": [["Rb", "1a", 0, 0, 0], ["Rb", "1e", 0.5, 0.5, 0], ["K", "1f", 0, 0.5, 0.5], ["U", "1g", 0.5, 0, 0.5], ["S", "2m", 0.2915, 0, 0.6959], ["S", "2n", 0.3021, 0.5, 0.3081]], "relaxed_in": "r²SCAN+rVV10", "starting_structure": "a calculated one from the Alexandria database"}, "ground_state": {"method": "r²SCAN+rVV10", "program": "our DFT code", "energy_above_hull_meV_per_atom": 25, "magnetic_order": "antiferromagnetic"}, "notes_on_the_results": {"notes": ["Part of U 6d lies far down, among the s bands, which pull its lower mark down to −11.6 eV, and can pull its centre too, which comes out at −3.94 eV, so neither is given as a value.", "The highest energy at which Rb 4p holds most of the states is −9.35 eV, and the next band begins 6.05 eV above that. The highest energy at which K 3p holds most of the states is −12.40 eV, and the next band begins 0.05 eV above that."]}, "run_times": {"this_property": ["Our DFT code, r²SCAN+rVV10 single point with density of states (16 atoms, 48 k-points, 448-point k-mesh for the density of states, spin-polarised): 2.2 min on 16 vCPUs (Intel Xeon)."]}}